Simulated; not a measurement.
{"formula": "CH3NH3SnI3", "space_group": "Pm", "property": "band gap", "method": {"name": "HSE06, without phonons or spin–orbit coupling, but for the values that name the coupling", "program": "dft", "known_error": "In our tests on 27 semiconductors to which it gave under 1 eV, HSE06 missed the measured gap by 0.2 eV on average."}, "notes": ["The change that spin–orbit coupling makes to the gap is from HSE06 made self-consistent with it.", "If this is a halide perovskite, its gap with the coupling is far too narrow: in our tests by 0.5 eV with germanium, and in static cubic cells by 1.1 to 2.1 with tin and 1.5 with lead.", "Coordinates of k are in the reciprocal axes of the conventional cell.", "The remaining notes are on the crystal's structure and ground state.", "Another structure of this formula may hold other molecules, as an isomer does, and then isn't a form of the same compound.", "The ground state's two gaps alone don't show whether spin–orbit coupling has inverted the bands."], "caution": "The crystal's structure or ground state is in some doubt; see the notes after the results.", "structure": {"cell": {"a": 6.243, "b": 6.178, "c": 6.251, "beta": 93.44}, "sites": [["N", "1a", 0, 0, 0], ["H", "1a", 0.1607, 0, 1.0434], ["H", "1a", 0.6985, 0, 0.1332], ["H", "2c", 0.9703, 0.1347, 0.9055], ["H", "2c", 0.9039, 0.1447, 0.2841], ["Sn", "1b", 0.4181, 0.5, 0.6261], ["C", "1a", 0.8665, 0, 0.19], ["I", "1a", 0.4337, 0, 0.6406], ["I", "1b", 0.3799, 0.5, 0.152], ["I", "1b", 0.9073, 0.5, 0.6695]], "relaxed_in": "r²SCAN+rVV10", "starting_structure": "a calculated one from the Alexandria database"}, "values": {"band_gap_eV": 0.79, "gap_type": "direct", "valence_top_at": "zone-boundary point k = (0.5, 0.5, −0.5)", "conduction_bottom_at": "zone-boundary point k = (0.5, 0.5, −0.5)", "least_direct_gap_eV": 0.79, "band_gap_with_spin_orbit_eV": 0.44, "least_direct_gap_with_spin_orbit_eV": 0.44}, "ground_state": {"method": "r²SCAN+rVV10", "program": "dft", "energy_above_hull_meV_per_atom": 41, "band_gap_eV": 0.57, "band_gap_with_spin_orbit_eV": 0.25, "magnetic_order": "none"}, "notes_on_the_results": {"notes": ["The remaining notes are on the crystal's structure and ground state.", "The crystal's relaxation moved far from the starting structure.", "The crystal's strongest bonds, judged by their lengths, formed layers before its relaxation, and now form a three-dimensional network.", "Another structure of this formula, one from the Materials Project in space group Pnma, lies 5 meV per atom below the crystal."]}, "run_times": {"this_property": ["HSE06 single point with band energies, 3 runs (12 atoms): from 20 s (3×3×3 k-mesh, bands at 5 k-points) to 32 s (72 k-points, bands at 3 k-points) on 16 vCPUs (Intel Xeon), summing to 80 s.", "HSE06+SOC single point with band energies, 5 runs (12 atoms, 54 k-points): from 3.3 min (bands at 9 k-points) to 8.1 min (bands at 10 k-points) on 16 vCPUs (Intel Xeon), summing to 26 min.", "Together these used 7.4 vCPU-hours."]}}